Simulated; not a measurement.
{"material": "amorphous Sb₃₇Ge₂₄Se₃₉", "nominal_atomic_percent": {"Ge": 24.0, "Sb": 37.0, "Se": 39.0}, "how_its_cells_were_made": "A learned potential (a NEP) cooled 6 melts of about 99 atoms (starting temperature 1200 K) at 0.7 K/ps, under 0.3 GPa, and another, PET-MAD, annealed them. VASP, in r²SCAN+rVV10 without spin, then relaxed each glass's atoms and volume at 0 K. The melts were cooled under a load, which was chosen to bring six trial glasses near their measured densities. So fast a quench leaves more disorder than a real glass has, and the composition may really crystallise or unmix.", "cell": "Number 3 of 6. One cell's values scatter about the glass's.", "atoms_in_the_cell": {"Ge": 24, "Sb": 38, "Se": 40}, "structure": {"method": "A learned potential's quench, last relaxed in r²SCAN+rVV10 by our DFT code.", "cubic_cell_side_angstrom": 14.391, "positions_angstrom": {"Ge": [[4.46, 8.69, 10.64], [9.34, 2.48, 3.63], [2.67, 10.77, 2.28], [11.45, 6.17, 11.19], [10.75, 8.33, 0.02], [5.59, 12.22, 4.57], [7.64, 7.77, 12.4], [2.86, 2.97, 11.75], [1.43, 1.51, 13.33], [12.08, 3.24, 1.24], [0.85, 7.24, 9.15], [9.17, 11.69, 9.58], [11.25, 2.73, 9.9], [1.06, 4.73, 5.97], [14.01, 0.91, 10.45], [6.91, 5.03, 5.28], [11.81, 11.7, 12.71], [10.32, 11.97, 6.51], [5.13, 11.05, 2.4], [5.99, 11.28, 7.01], [8.54, 2.84, 12.07], [5.12, 2.28, 10.83], [2.74, 1.8, 7.94], [3.63, 14.08, 1.7]], "Sb": [[5.02, 3.09, 8.26], [2.72, 13.53, 7.45], [5.96, 13.05, 0.85], [12.91, 6.44, 0.37], [3.73, 14.21, 4.47], [4.6, 4.97, 0.84], [1.01, 12.11, 12.16], [6.6, 14.36, 11.26], [13.17, 11.48, 3.56], [9.5, 11.48, 3.95], [4.87, 12.44, 12.63], [7.71, 9.3, 4.75], [12.82, 6.92, 6.0], [11.57, 14.25, 2.4], [3.98, 7.05, 2.72], [6.89, 1.4, 6.91], [2.82, 5.5, 12.94], [5.18, 8.39, 13.28], [0.64, 4.24, 14.3], [7.31, 10.39, 12.91], [9.73, 7.47, 3.84], [9.09, 10.33, 0.87], [6.65, 10.22, 9.84], [2.78, 5.95, 7.66], [10.58, 4.37, 13.14], [3.6, 8.19, 5.89], [5.85, 1.74, 4.24], [6.88, 5.62, 9.08], [12.73, 11.27, 9.07], [14.11, 8.03, 2.45], [2.43, 3.46, 2.06], [8.42, 7.95, 9.84], [1.49, 11.27, 4.63], [11.44, 8.99, 11.86], [6.34, 8.72, 2.18], [14.13, 8.08, 12.71], [13.08, 2.74, 4.59], [2.19, 8.49, 1.01]], "Se": [[13.22, 8.23, 8.28], [12.56, 1.37, 8.48], [6.48, 4.07, 11.83], [0.53, 12.87, 9.61], [3.75, 10.3, 7.39], [7.64, 13.4, 3.95], [10.74, 4.99, 9.24], [13.36, 10.28, 1.27], [1.13, 8.84, 5.4], [2.75, 14.02, 11.99], [1.98, 9.04, 10.29], [13.77, 1.36, 2.32], [11.2, 12.9, 10.6], [11.2, 4.24, 3.49], [12.63, 12.66, 6.89], [0.33, 4.89, 3.66], [11.88, 9.61, 4.74], [12.26, 2.56, 12.04], [1.39, 2.85, 9.69], [9.06, 1.8, 9.96], [8.88, 6.67, 14.14], [1.74, 2.4, 5.84], [10.31, 10.06, 8.03], [13.49, 13.41, 13.3], [3.57, 1.65, 0.28], [10.9, 0.74, 4.79], [10.25, 6.7, 6.27], [8.89, 13.36, 7.86], [4.77, 4.09, 4.79], [7.8, 0.93, 13.33], [4.55, 6.34, 10.03], [1.76, 12.67, 1.11], [14.1, 5.98, 11.1], [7.87, 5.61, 3.21], [5.12, 13.31, 8.29], [13.32, 4.57, 7.12], [8.44, 3.52, 6.36], [6.55, 6.88, 6.74], [10.13, 1.66, 1.12], [10.06, 12.49, 14.17]]}}, "density": {"method": "The volume that VASP's r²SCAN+rVV10 gave after the learned potential's quench.", "known_error": "It was about 4% under the measured density in 32 chalcogenide glasses and films.", "g_per_cm3": 5.31}, "thermal_conductivity": {"method": "Calculated by the harmonic theory of Allen and Feldman, in r²SCAN+rVV10 without spin, by our plane-wave PAW DFT code. That relaxed the cell's atoms again at its volume, to 0.003 eV/Å, and found its force constants by perturbation theory, at 300 eV and Γ. They were interpolated to 4×4×4 wavevectors. The long-ranged forces of the Born charges are left out in this cell, where the filled and empty levels at that k-point, which may be a defect's, lie within 0.5 eV, and the levels there are smeared by 0.05 eV. A mode's diffusivity sums its couplings to the others by the heat flux, and we gave that sum's delta function a Gaussian's standard deviation of 0.35 meV, which is four spacings of the lower half of the modes. The modes have Bose–Einstein statistics, and the structure is frozen at every temperature. Anharmonicity, the long free paths of sound waves, any electrons' heat and a film's interfaces are left out.", "known_error": "It usually reads low, and it failed its check on changes. For about 35 chalcogenide glasses and films at room temperature, it gave a median of about 0.75 of the measured value, and 0.6 to 1.15 for eight in ten. Most bulk selenides read about 0.7, as did Ge₂Sb₂Te₅, the best-measured film, while one laboratory's films and two Te-rich glasses mostly read high. It followed the changes among bulk Ge–Ga–Se glasses, but among like tellurides it did worse than assuming none. Other temperatures are unchecked, and many such glasses soften or crystallise below 600 K.", "at_300_k_w_per_m_k": 0.168, "along_x_y_and_z_at_300_k_w_per_m_k": [0.174, 0.175, 0.155], "by_temperature_w_per_m_k": {"100 K": 0.155, "150 K": 0.162, "200 K": 0.166, "250 K": 0.167, "300 K": 0.168, "400 K": 0.169, "500 K": 0.169, "600 K": 0.169}}, "run_times": ["r²SCAN+rVV10 relaxation, perturbation theory and Allen–Feldman sums in our DFT code (102 atoms): 1,145 s on 16 vCPUs (AMD EPYC)."]}